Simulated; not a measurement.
{"formula": "Sr2RhPt3As4", "space_group": "P-4m2", "property": "plasma frequency and Fermi velocity", "method": {"name": "r²SCAN", "program": "The DFT code and BoltzTraP2 26.3.1", "known_error": "In our tests on 28 metals, its plasma frequencies missed the measured ones by 13% in the median and were mostly too high, most of all in the magnets Fe and FeSn, at 1.7 and 2.6 times the measured."}, "notes": ["BoltzTraP2 interpolated the bands from 660 irreducible k-points. The sums over the Fermi surface are at 300 K, without spin–orbit coupling. The plasma frequency is Drude's, unscreened. All electrons are taken to have one mean free path λ, which isn't calculated. Correlations that make electrons heavier are left out."], "values": {"plasma_frequency_eV": 4.02, "rms_fermi_velocity_1e5_m_per_s": 4.56, "resistivity_times_mean_free_path_1e-16_ohm_m2": 15.6, "lowest_plasma_frequency_eV": 2.42, "highest_plasma_frequency_eV": 4.61, "resistivity_times_mean_free_path_along_best_axis_1e-16_ohm_m2": 11.5, "resistivity_times_mean_free_path_along_worst_axis_1e-16_ohm_m2": 51.5}, "structure": {"cell": {"a": 4.47, "c": 9.883}, "sites": [["Sr", "2g", 0, 0.5, 0.2539], ["Rh", "1a", 0, 0, 0], ["Pt", "1b", 0.5, 0.5, 0], ["Pt", "2g", 0, 0.5, 0.6191], ["As", "1c", 0.5, 0.5, 0.5], ["As", "1d", 0, 0, 0.5], ["As", "2g", 0, 0.5, 0.8752]], "relaxed_in": "r²SCAN", "starting_structure": "a calculated one from the Alexandria database"}, "ground_state": {"method": "r²SCAN", "program": "dft", "energy_above_hull_meV_per_atom": 89, "magnetic_order": "none"}, "notes_on_the_results": {"notes": ["The plasma frequency is 4.61 eV in the ab plane and 2.42 along c, with a root mean square of 4.02. On their own k-mesh, these sums have 0.59 states per eV and atom at the Fermi level.", "The resistivity times λ is 11.5 × 10⁻¹⁶ Ω m² in the ab plane and 51.5 along c, with a harmonic mean of 15.6."]}, "run_times": {"this_property": ["r²SCAN single point with band energies (10 atoms, 256 k-points, bands at 50 k-points): 28 s on 4 vCPUs (AMD EPYC).", "r²SCAN single point with band energies, 6 runs (10 atoms, 256 k-points): from 20 s (bands at 115 k-points) to 38 s (bands at 320 k-points) on 16 vCPUs (AMD EPYC), summing to 3.1 min.", "BoltzTraP2, band interpolation and Boltzmann transport, 4 runs (10 atoms, 5 bands): from 5 s (115 irreducible k-points) to 10 s (660 irreducible k-points) on 4 vCPUs (AMD EPYC), summing to 27 s.", "Together these used 53 vCPU-minutes."]}}